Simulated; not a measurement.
{"property": "binding energies and charge levels of a defect pair", "host": "monoclinic HfO₂", "formula": "HfO2", "space_group": "P2_1/c", "defect": "Sn on a site of Hf next to Ta on a site of Hf", "symbol": "Sn_Hf–Ta_Hf", "method": "The defects' values and the gaps are calculated by DFT, and not measured. The main ones are the hybrid HSE06's, with PBE0's and r²SCAN's beside them where those were obtained. The program is the DFT code, a plane-wave PAW code, at 420 eV, with one mean-value k-point in each supercell. In every functional the cell is held at r²SCAN's lattice, and the host's sites and the distances between them are r²SCAN's. At each charge r²SCAN relaxed many starts in the small cell (sites, bonds made or broken, spins and random moves), and the best of those in the main cell. HSE06 then relaxed the best few at the charges that might be stable, with further starts where a carrier might settle on one atom. PBE0, whose gap is wider, relaxed HSE06's lowest states again. Charged cells have Kumagai and Oba's correction (Phys. Rev. B 89, 195205), by our own code, with the static permittivity. Band edges are the perfect crystal's in the same functional, a hybrid's from a coarse mesh plus r²SCAN's change to a fine one, and they aren't shifted to the measured gap. As a check of the size, r²SCAN's lowest structures were relaxed again in the large cell. There is no spin–orbit coupling, dispersion term or vibrational energy. Each run's spin is collinear and fixed. Open shells with no net spin were tried only on dangling bonds in a covalent crystal, or where some moments had turned over by themselves. Holes on separate anions were mostly tried only with parallel spins, so their net spin is undecided.", "known_error": "Against 60 measured levels of pairs, most of them in Si and none a deep one in an oxide, this method's HSE06 missed by 0.09 eV on average and by at most 0.42, so close levels or spins may be in the wrong order, and 14 of the 60 came out metastable or at or beyond a band's edge. Against 18 measured binding energies HSE06 missed by 0.21 eV on average and by at most 0.74, nearly always binding too strongly. Other functionals' values weren't checked against measurements. Levels in wide-gap oxides and nitrides are probably less sure, since they move with the share of exact exchange. The large cell moved about 95% of r²SCAN's levels and bindings by 0.09 eV or less, though it tends to move a layered host's further. Searching 61 defects again, with three times the random moves, found a lower state in HSE06 for 5 of them, by 0.2 to 0.5 eV, and at 7 of 183 stable charges.", "definitions": "The two parts are nearest neighbours of their kinds of site, and an interstitial lies beside its partner or on an atom beside it. A binding energy is the separate parts' energy less the pair's, so it's positive where they attract. At a fixed charge the parts share it in the cheapest way that their counted states allow, which may leave a hole (h⁺) or an electron (e⁻) to the crystal. At a given Fermi level each has its own stable charge, and electrons come and go at that level. A neutral defect is the lowest of its neutral state and its charged ones with their carriers given to the crystal, at the band's edge or self-trapped. Each charge has the lowest sites, shape and spin that were found for it, so a level may join states on unlike sites. Levels are thermodynamic. Stable charges, structures and unlabelled values are HSE06's. A level at or just beyond an edge is of a localised state, and may lie inside the real gap, above all where HSE06's is too narrow. Another functional's values are for the same charges, from its own valence band, and may lie outside its own gap. They're left out where no such state was obtained in it, or its lowest isn't counted. A state isn't counted if a carrier has over 30% of its weight spread on the far half of the atoms, so shallow, hydrogen-like levels are missing, and such a donor or acceptor shows as charged across the gap. Nor is one in which the host breaks down at an extreme charge, by joining its anions with more holes than the parts bring or by further atoms leaving their sites, though most that have a milder charge's shape do count, as do most pairs with v_O at +2. Such states weren't searched in full. A state's energy is its cell's less the perfect cell's, with its electrons exchanged at the valence band's top and no reservoir for its atoms. Its nearest atoms are in Å from its middle. An atom's moment is the spin in its share of the cell, which can be a neighbour's dangling bond's. A small v is a vacancy.", "notes_with_values_in_HSE06_unless_they_name_another_method": ["Some of these results are doubtful; see the notes after them."], "band_gap_eV": {"HSE06": 5.69, "PBE0": 6.45, "r2SCAN": 4.59}, "binding_energies": {"at_fixed_charge": [{"reaction": "Sn_Hf(0) + Ta_Hf(+1) → Sn_Hf–Ta_Hf(+1)", "binding_eV": {"HSE06": 0.1, "PBE0": 0.1, "r2SCAN": 0.09, "r2SCAN_in_the_large_cell": 0.09}}, {"reaction": "Sn_Hf(-2) + Ta_Hf(+1) → Sn_Hf–Ta_Hf(-1)", "binding_eV": {"HSE06": 0.61, "PBE0": 0.6, "r2SCAN": 0.6, "r2SCAN_in_the_large_cell": 0.61}}, {"reaction": "Sn_Hf(-2) + Ta_Hf(0) → Sn_Hf–Ta_Hf(-2)", "binding_eV": {"HSE06": 0.17, "PBE0": 0.17, "r2SCAN": 0.19, "r2SCAN_in_the_large_cell": 0.18}}, {"reaction": "Sn_Hf(-2) + Ta_Hf(-1) → Sn_Hf–Ta_Hf(-3)", "binding_eV": {"HSE06": -0.21, "PBE0": -0.21, "r2SCAN": -0.19, "r2SCAN_in_the_large_cell": -0.2}}], "by_fermi_level_in_HSE06": [{"fermi_level": "the host's own trapped hole's", "reaction": "Sn_Hf(+1) + Ta_Hf(+1) + e⁻ → Sn_Hf–Ta_Hf(+1)", "binding_eV": {"HSE06": 0.05}}, {"fermi_level": "mid-gap", "reaction": "Sn_Hf(0) + Ta_Hf(+1) → Sn_Hf–Ta_Hf(+1)", "binding_eV": {"HSE06": 0.1}}, {"fermi_level": "the conduction band's bottom", "reaction": "Sn_Hf(-2) + Ta_Hf(-1) → Sn_Hf–Ta_Hf(-3)", "binding_eV": {"HSE06": -0.21}}], "between_neutral_defects_in_HSE06": {"binding_eV": {"HSE06": 0.12}, "with_their_carriers_in_the_crystal": []}, "further_apart_in_r2SCAN": {"charge": 1, "about": "Some pairings beyond nearest neighbours, on the nearest pair's kinds of site, each relaxed once at its spin, with no search. A negative energy means that it's bound more strongly.", "pairings": [{"sites_apart_Å": 4.54, "energy_above_the_nearest_pair_eV": {"r2SCAN": 0.09}}]}}, "stable_charges_in_HSE06": [1, -1, -2, -3], "charge_transition_levels": [{"transition": "(+1/-1)", "above_valence_band_eV": {"HSE06": 4.29, "PBE0": 4.68, "r2SCAN": 3.56, "r2SCAN_in_the_large_cell": 3.56}, "below_conduction_band_in_HSE06_eV": 1.4}, {"transition": "(-1/-2)", "above_valence_band_eV": {"HSE06": 4.99, "PBE0": 5.38, "r2SCAN": 4.28, "r2SCAN_in_the_large_cell": 4.29}, "below_conduction_band_in_HSE06_eV": 0.7}, {"transition": "(-2/-3)", "above_valence_band_eV": {"HSE06": 5.56, "PBE0": 5.96, "r2SCAN": 4.72, "r2SCAN_in_the_large_cell": 4.73}, "below_conduction_band_in_HSE06_eV": 0.13}], "levels_of_metastable_charges_between": [{"transition": "(+1/0)", "above_valence_band_eV": {"HSE06": 4.54, "r2SCAN": 3.74}, "below_conduction_band_in_HSE06_eV": 1.15}, {"transition": "(0/-1)", "above_valence_band_eV": {"HSE06": 4.03, "r2SCAN": 3.38}, "below_conduction_band_in_HSE06_eV": 1.65}], "parts_alone": {"Sn_Hf": {"stable_charges_in_HSE06": [1, 0, -2], "charge_transition_levels": [{"transition": "(+1/0)", "above_valence_band_eV": {"HSE06": 0.16, "PBE0": 0.54}, "below_conduction_band_in_HSE06_eV": 5.53}, {"transition": "(0/-2)", "above_valence_band_eV": {"HSE06": 4.54, "PBE0": 4.94, "r2SCAN": 3.82, "r2SCAN_in_the_large_cell": 3.82}, "below_conduction_band_in_HSE06_eV": 1.15}], "levels_of_metastable_charges_between": [{"transition": "(0/-1)", "above_valence_band_eV": {"HSE06": 4.76, "PBE0": 5.17, "r2SCAN": 4.01, "r2SCAN_in_the_large_cell": 4.01}, "below_conduction_band_in_HSE06_eV": 0.92}, {"transition": "(-1/-2)", "above_valence_band_eV": {"HSE06": 4.31, "PBE0": 4.71, "r2SCAN": 3.62, "r2SCAN_in_the_large_cell": 3.63}, "below_conduction_band_in_HSE06_eV": 1.37}]}, "Ta_Hf": {"stable_charges_in_HSE06": [1, 0, -1], "charge_transition_levels": [{"transition": "(+1/0)", "above_valence_band_eV": {"HSE06": 4.55, "PBE0": 4.95, "r2SCAN": 3.86, "r2SCAN_in_the_large_cell": 3.86}, "below_conduction_band_in_HSE06_eV": 1.13}, {"transition": "(0/-1)", "above_valence_band_eV": {"HSE06": 5.18, "PBE0": 5.58, "r2SCAN": 4.34, "r2SCAN_in_the_large_cell": 4.34}, "below_conduction_band_in_HSE06_eV": 0.51}]}}, "states": [{"method": "HSE06", "charge": 1, "stable_for_fermi_levels_eV": [0.0, 4.29], "net_spin_μB": 0, "structure": "One Sn lies on a 7-fold site of Hf, with 7 O at 2.01 to 2.54 Å. One Ta lies on a 7-fold site of Hf, with 7 O at 1.94 to 2.23 Å. Those two atoms are 3.51 Å apart.", "energy_eV": {"HSE06": 15487.234}, "of_which_Kumagai_Oba_correction_eV": -0.064, "nearest_atoms": ["Sn -0.18 -1.09 1.36", "Ta 0.18 1.09 -1.36", "O 1.35 -0.30 -2.03", "O 1.81 2.18 -1.05", "O -1.37 0.14 -0.52", "O 1.53 -2.12 1.58", "O -0.42 2.53 -2.68", "O 0.87 0.45 0.49", "O -0.90 -2.40 -0.10", "O 0.55 -0.36 3.17", "O -1.75 0.04 2.18", "O -1.30 -2.59 2.49", "O -0.89 0.11 -2.98", "O -0.84 2.66 -0.15"], "next_state_found": {"method": "HSE06", "higher_by_eV": {"HSE06": 0.06}, "net_spin_μB": 0, "structure": "One Sn lies on a 7-fold site of Hf, with 7 O at 2.02 to 2.47 Å. One Ta lies on a 7-fold site of Hf, with 7 O at 1.96 to 2.18 Å. Those two atoms are 3.51 Å apart."}}, {"method": "HSE06", "charge": 0, "stable_for_fermi_levels_eV": null, "net_spin_μB": 1, "structure": "One Ta lies on a 7-fold site of Hf, with 7 O at 1.92 to 2.20 Å. One Sn lies on a 7-fold site of Hf, with 7 O at 2.04 to 2.43 Å. Those two atoms are 3.45 Å apart. Its largest moments, in μB, are 0.36 on Sn.", "energy_eV": {"HSE06": 15491.773}, "of_which_Kumagai_Oba_correction_eV": 0}, {"method": "HSE06", "charge": -1, "stable_for_fermi_levels_eV": [4.29, 4.99], "net_spin_μB": 0, "structure": "One Ta lies on a 7-fold site of Hf, with 7 O at 1.89 to 2.19 Å. One Sn lies on a 7-fold site of Hf, with 7 O at 2.12 to 2.59 Å. Those two atoms are 3.48 Å apart.", "energy_eV": {"HSE06": 15495.807}, "of_which_Kumagai_Oba_correction_eV": 0.227, "nearest_atoms": ["Ta -0.27 1.09 1.33", "Sn 0.27 -1.09 -1.33", "O 0.93 -0.25 0.75", "O 1.38 2.23 1.59", "O -1.53 0.28 -0.08", "O 0.43 0.52 3.20", "O -1.77 0.00 2.33", "O -0.80 2.60 -0.06", "O 2.09 -2.11 -0.97", "O 1.39 0.58 -2.08", "O -1.31 2.63 2.50", "O -0.59 -2.66 -2.89", "O -1.09 -2.77 0.00", "O -1.07 0.14 -3.12"], "next_state_found": {"method": "HSE06", "higher_by_eV": {"HSE06": 0.04}, "net_spin_μB": 0, "structure": "One Sn lies on a 7-fold site of Hf, with 7 O at 2.11 to 2.61 Å. One Ta lies on a 7-fold site of Hf, with 7 O at 1.87 to 2.21 Å. Those two atoms are 3.91 Å apart."}}, {"method": "HSE06", "charge": -2, "stable_for_fermi_levels_eV": [4.99, 5.56], "net_spin_μB": 1, "structure": "One Sn lies on a 7-fold site of Hf, with 7 O at 2.14 to 2.60 Å. One Ta lies on a 7-fold site of Hf, with 7 O at 1.97 to 2.25 Å. Those two atoms are 3.23 Å apart. Its largest moments, in μB, are 0.66 on Ta.", "energy_eV": {"HSE06": 15500.797}, "of_which_Kumagai_Oba_correction_eV": 0.63, "nearest_atoms": ["Sn -1.18 0.21 -1.08", "Ta 1.18 -0.21 1.08", "O 0.72 -0.76 -0.75", "O -0.49 0.92 0.95", "O -0.04 -1.68 1.79", "O 1.77 1.28 2.50", "O -0.14 1.92 -1.84", "O 2.25 -1.21 2.70", "O 2.23 1.38 -0.11", "O 2.88 -1.33 0.11", "O -2.14 -1.40 -2.72", "O -3.05 1.48 0.03", "O -2.60 -1.47 0.19", "O -2.58 1.42 -2.90"], "next_state_found": {"method": "HSE06", "higher_by_eV": {"HSE06": 0.05}, "net_spin_μB": 1, "structure": "One Sn lies on a 7-fold site of Hf, with 7 O at 2.15 to 2.59 Å. One Ta lies on a 7-fold site of Hf, with 7 O at 1.94 to 2.31 Å. Those two atoms are 3.82 Å apart. Its largest moments, in μB, are 0.66 on Ta."}}, {"method": "HSE06", "charge": -3, "stable_for_fermi_levels_eV": [5.56, 5.69], "net_spin_μB": 2, "structure": "One Sn lies on a 7-fold site of Hf, with 7 O at 2.12 to 2.65 Å. One Ta lies on a 7-fold site of Hf, with 7 O at 2.04 to 2.26 Å. Those two atoms are 3.25 Å apart. Its largest moments, in μB, are 1.20 on Ta.", "energy_eV": {"HSE06": 15506.353}, "of_which_Kumagai_Oba_correction_eV": 1.205, "nearest_atoms": ["Sn -1.21 0.20 -1.07", "Ta 1.21 -0.20 1.07", "O 0.62 -0.84 -0.78", "O -0.54 0.94 0.92", "O -0.10 -1.73 1.77", "O -0.18 1.91 -1.87", "O 1.74 1.34 2.54", "O 2.28 -1.25 2.71", "O 2.19 1.41 -0.14", "O 2.87 -1.33 0.05", "O -2.18 -1.41 -2.74", "O -2.65 -1.48 0.17", "O -3.12 1.49 0.02", "O -2.64 1.43 -2.94"], "next_state_found": {"method": "HSE06", "higher_by_eV": {"HSE06": 0.07}, "net_spin_μB": 2, "structure": "One Sn lies on a 7-fold site of Hf, with 7 O at 2.12 to 2.60 Å. One Ta lies on a 7-fold site of Hf, with 7 O at 2.01 to 2.26 Å. Those two atoms are 3.90 Å apart. Its largest moments, in μB, are 1.20 on Ta."}}, {"method": "HSE06", "charge": -4, "stable_for_fermi_levels_eV": null, "net_spin_μB": 1, "structure": "One Sn lies on a 7-fold site of Hf, with 7 O at 2.12 to 2.60 Å. One Ta lies on a 7-fold site of Hf, with 7 O at 2.06 to 2.35 Å. Those two atoms are 3.97 Å apart. Its largest moments, in μB, are 0.76 on Ta.", "energy_eV": {"HSE06": 15512.494}, "of_which_Kumagai_Oba_correction_eV": 1.85}, {"method": "HSE06", "charge": -5, "stable_for_fermi_levels_eV": null, "net_spin_μB": 0, "structure": "One Ta lies 0.50 Å from a 7-fold site of Hf, with 7 O at 2.03 to 2.71 Å and 1 Hf at 2.74 Å. One Sn lies on a 7-fold site of Hf, with 7 O at 2.11 to 2.63 Å. Those two atoms are 4.04 Å apart.", "energy_eV": {"HSE06": 15518.57}, "of_which_Kumagai_Oba_correction_eV": 2.671}], "search": {"charges_tried": [-5, -4, -3, -2, -1, 0, 1, 2, 3], "r2SCAN_relaxations_in_the_small_cell": 443, "r2SCAN_relaxations_in_the_main_cell": 49, "HSE06_relaxations": 28}, "host_crystal": {"lattice": "relaxed in r²SCAN", "primitive_cell_Å": ["5.1140 0.0000 -0.0063", "0.0000 5.1815 0.0000", "-0.8642 0.0000 5.2243"], "atoms_Å": ["Hf 0.8923 0.2168 1.5230", "Hf 3.3574 4.9648 3.6950", "Hf 3.7896 2.8075 1.0828", "Hf 0.4602 2.3740 4.1351", "O -0.1845 3.8465 2.7241", "O 4.4343 1.3350 2.4938", "O 4.0022 1.2557 5.1060", "O 0.2476 3.9258 0.1120", "O 1.6318 0.8613 3.4243", "O 2.6180 4.3202 1.7937", "O 2.1859 3.4521 4.4058", "O 2.0639 1.7294 0.8121"], "static_permittivity_in_r2SCAN_xx_yy_zz": [19.8, 18.3, 15.0], "supercells": {"small": {"atoms": 96, "nearest_image_Å": 10.6}, "main": {"atoms": 144, "nearest_image_Å": 12.4, "matrix": [[-1, 2, -1], [1, 2, 1], [2, -1, -1]], "k_point": [0.23, -0.23, -0.208]}, "large": {"atoms": 288, "nearest_image_Å": 15.9}}}, "notes_on_the_results": {"notes_with_values_in_HSE06_unless_they_name_another_method": ["Sn_Hf–Ta_Hf(-2) has more electrons than such parts usually hold, near the conduction band, so some may be the host's own.", "Sn_Hf–Ta_Hf(-3) has more electrons than such parts usually hold, near the conduction band, so some may be the host's own.", "In HSE06 the host traps a hole by itself, 0.10 eV from the band's edge, so a further one that a defect holds no more than 0.05 eV deeper isn't counted."]}, "run_times": ["search of many r²SCAN relaxations, four at a time, in the small cell, 12 runs (96 atoms): 1,246 to 3,953 s each on 16 vCPUs (AMD EPYC).", "r²SCAN relaxation, in the main cell, 51 runs: 79 to 677 s each on 8 vCPUs (AMD EPYC, Intel Xeon).", "HSE06 band edges, in the primitive cell (12 atoms): 17 s on 32 vCPUs (AMD EPYC).", "r²SCAN band edges, in the primitive cell, 2 runs (12 atoms): 8 to 42 s each on 32 vCPUs (AMD EPYC).", "HSE06 relaxation, in the main cell, 29 runs: 7 to 31 s each on one H100.", "r²SCAN relaxation, in the large cell: 94 s on 32 vCPUs (AMD EPYC).", "r²SCAN relaxation, in the large cell, 4 runs: 7 to 14 s each on one H100.", "PBE0 relaxation, in the main cell, 6 runs: 7 to 14 s each on one H100.", "PBE0 band edges, in the primitive cell (12 atoms): 15 s on 32 vCPUs (AMD EPYC)."]}